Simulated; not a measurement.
{"formula": "KMnThS3", "space_group": "Cmcm", "property": "magnetic ground state among collinear orders", "method": {"name": "r²SCAN+rVV10", "program": "dft", "known_error": "On metals of V to Ni other than oxides and halides in our tests, it told rightly whether a magnet has a net moment or is an antiferromagnet in 82 of 96, made strong magnets' net moments 14% too large on average, and gave moments to 13 of 22 that have no magnetic order. Its competing phases and elements may have used any of our builds. Put on one zero, their energies agreed within 0.13 meV per atom in nine of ten, but about one magnetic run in fifty ended in another state."}, "notes": ["The moments are spins alone, and a site's is that within a sphere whose radius is about 0.4 of its atom's shortest bond.", "A label such as S1 counts that element's sites, in the structure's order.", "The values with spin–orbit coupling rest on a further run, with no atom moved and the spins started along c. All the others leave it out.", "Without a U, r²SCAN+rVV10 can turn an insulating sulfide or selenide with moments into a metal, as r²SCAN did GaV₄S₈ in our tests, though most such metals had no gap in HSE06 either.", "r²SCAN+rVV10 can give a metal moments that are too large, or that the real one lacks, and can choose the wrong order."], "caution": "Some of these results are doubtful; see the notes after them.", "values": {"magnetic_order": "ferromagnetic", "kind_of_order_is_decided_in_this_method": false, "net_moment_μB_per_formula_unit": 4.0, "magnetisation_T": 0.31, "site_moments_μB": {"Mn": 3.65, "Th": -0.06, "S1": 0.04}, "spin_polarisation_at_fermi_level_percent": -100, "whole_band_gap_of_the_insulating_spin_eV": 2.05, "with_spin_orbit": {"sizes_of_spin_moments_μB": {"Mn": 3.65}, "net_spin_moment_μB_per_formula_unit": 4.0}, "without_it_on_the_same_k_points": {"sizes_of_spin_moments_μB": {"Mn": 3.64}, "net_spin_moment_μB_per_formula_unit": 4.0}, "list_of_orders": [{"order": "spins opposed in none of the Mn–Mn pairs at 4.12 Å, none at 5.43 Å and all at 7.16 Å", "energy_meV_per_magnetic_atom": -0.3}, {"order": "parallel spins", "energy_meV_per_magnetic_atom": 0}, {"order": "spins opposed in none of the Mn–Mn pairs at 4.12 Å, half at 5.43 Å and none at 7.16 Å", "energy_meV_per_magnetic_atom": 44}, {"order": "spins opposed in none of the Mn–Mn pairs at 4.12 Å, half at 5.43 Å and half at 7.16 Å", "energy_meV_per_magnetic_atom": 45}, {"order": "spins opposed in all of the Mn–Mn pairs at 4.12 Å, all at 5.43 Å and half at 7.16 Å", "energy_meV_per_magnetic_atom": 120}]}, "structure": {"cell": {"a": 4.12, "b": 13.706, "c": 10.705}, "sites": [["K", "4c", 0, 0.2595, 0.25], ["Mn", "4c", 0, 0.5324, 0.25], ["Th", "4a", 0, 0, 0], ["S", "4c", 0, 0.9386, 0.25], ["S", "8f", 0, 0.3702, 0.5672]], "relaxed_in": "r²SCAN+rVV10", "starting_structure": "a calculated one from the Alexandria database"}, "ground_state": {"method": "r²SCAN+rVV10", "program": "dft", "energy_above_hull_meV_per_atom": 82}, "notes_on_the_results": {"notes": ["By their coarse meshes of k-points, the list's energies can be several meV off.", "The polarisation is averaged over about 0.1 eV, and is negative since it favours the minority spin.", "The magnetic order is undecided, since the lowest states are too close to rank with confidence. One of them has opposed spins and no net moment, and the values are for another.", "No state is clearly lower than this one, of those found from ten collinear starts. The list's distances and energies, per Mn, are from rougher runs with fewer k-points, on the structure relaxed from parallel spins. With the full k-points, and relaxed only where that promised a gain, the best other state lies 0.3 meV per Mn lower. That is so slight that parallel spins are shown by convention. The list leaves out further states, from +45 up.", "It is a half-metal, with its gap in the majority spin."]}}